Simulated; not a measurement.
{"formula": "Se2S", "space_group": "P1", "property": "lattice thermal conductivity", "of": {"temperature_K": 300}, "method": {"name": "the phonons' Boltzmann equation by relaxation times, with three-phonon and isotope scattering, and wave-like tunnelling between branches, on forces from r²SCAN+rVV10", "program": "The DFT code and phono3py 4.13, with our own scripts for the force constants", "known_error": "In our tests near 300 K, some in PBEsol, crystals that were too anharmonic for this method or had imaginary modes came out at 0.3 to 4 times the measured value."}, "notes": ["Se and S are ordered here on sites with like surroundings, over which a real sample may mix them at random. The conductivity is the ordered model's. Scattering by disorder is left out, so the disordered alloy's may be several times lower, above all where it mixes unlike masses.", "An element's sites are numbered in the order in which the structure lists them.", "Wavevectors q are in the reciprocal axes of the conventional cell.", "The remaining notes are on the crystal's structure and ground state.", "The gap in r²SCAN+rVV10 is typically 20 to 30% too narrow, by our tests."], "caution": "Some of these results are doubtful; see the notes after them.", "values": {"conductivity_W_per_m_K": null}, "structure": {"cell": {"a": 4.681, "b": 4.646, "c": 8.367, "alpha": 86.82, "beta": 70.66, "gamma": 85.27}, "sites": [["Se", "1a", 0, 0, 0], ["Se", "1a", -0.0009, 0.3594, 0.3966], ["Se", "1a", 0.3167, 1.0237, 0.4926], ["Se", "1a", 0.7984, 0.6817, 0.8636], ["S", "1a", 0.6353, 0.3498, 0.0663], ["S", "1a", 0.5599, 0.3081, 0.5997]], "relaxed_in": "r²SCAN+rVV10", "starting_structure": "a calculated one from the Alexandria database"}, "ground_state": {"method": "r²SCAN+rVV10", "program": "dft", "energy_above_hull_meV_per_atom": 56, "magnetic_order": "none"}, "notes_on_the_results": {"notes": ["The conductivity isn't settled, since the fitted force constants give imaginary phonons, among them a long sound wave of 5i cm⁻¹ at q = (0, 0, 1/9) (in the Brillouin zone of P1), with 83% of its kinetic energy on Se (23% on Se4 and 20% on Se1) and 17% on S, which may be the fit's error or a real instability.", "With the imaginary modes simply left out, phono3py gives 0.45 W/(m K) at 300 K, as a mean over directions, with principal values from 0.17 to 0.62. That is by relaxation times and tunnelling, and without four-phonon scattering. It may be far off, and counts as no value. In our test in DFT, five real crystals with modes of up to 110i cm⁻¹ came out at 0.3 to 1.9 times their measured conductivities.", "Its harmonic spectrum, by frozen waves, leaves it unsettled whether any mode is imaginary.", "The remaining notes are on the crystal's structure and ground state.", "The crystal's relaxation moved far from the starting structure.", "Another structure of this formula, one built by analogy with a form of TeSe₂, in space group C2, lies 20 meV per atom below the crystal."]}, "run_times": {"this_property": ["Drawing of randomly displaced supercells: 1 s on 4 vCPUs (Intel Xeon).", "r²SCAN+rVV10 single point, 122 runs: from 5 s (30 atoms, 2×2×2 k-mesh) to 23 s (30 atoms, 3×3×3 k-mesh) on 16 vCPUs (AMD EPYC), summing to 20 min.", "r²SCAN+rVV10 single point, 178 runs: from 12 s (18 atoms, 12 k-points) to 23 s (30 atoms, 6 k-points) on 4 vCPUs (AMD EPYC), summing to 50 min.", "r²SCAN DFPT permittivity and Born charges with their ground state (6 atoms, 90 k-points, further k-points of its own for the field's response): 26 s on 16 vCPUs (AMD EPYC).", "phono3py, harmonic phonons, after a fit of force constants to given forces (6 atoms, 2,025 q-points): 3.0 min on 16 vCPUs (AMD EPYC).", "phono3py, phonon Boltzmann transport by relaxation times with three-phonon scattering, after a fit of force constants to given forces (6 atoms, 2,025 q-points): 8.4 min on 16 vCPUs (AMD EPYC).", "Together these used 12 vCPU-hours."]}}